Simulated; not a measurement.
{"formula": "Ti3CuZn2", "space_group": "P4/mmm", "property": "orbital make-up of the electronic states", "method": {"name": "r²SCAN, with Löwdin's projections of the states", "program": "our DFT code", "known_error": "In our tests on 61 crystals, our DFT code and VASP agreed within 0.05 eV on a centre and 1 point on a share nine times in ten, but another choice of orbitals often changes a share by 10 to 60% of itself, and typically moves a centre by 0.1 eV, or by 0.3 for an early metal's d and 0.7 for a metal's p."}, "notes": ["Our DFT code projects the states on free atoms' orbitals, made orthogonal by Löwdin's method, and our own script averages over energy, so counts and shares are approximate.", "A shell's centre is the mean energy of the middle 80% of its filled states, over all its element's atoms, and its marks are the means around their 10% and 90% points. Its count includes its share of the bonds, so a formally empty shell has one too.", "In our tests against measurement (in arXiv:1505.05245 and arXiv:2007.11150), r²SCAN put the d states of Zn and Cd 1.6 to 3.2 eV too high.", "Energies are from the Fermi level, and states are counted down to −12 eV, or −17 for Ti 3d and Zn 3d. A shell may have gaps between its marks, so its centre is a mean and needn't be a level. Weight in a distant band can pull a mark far out, and the centre too.", "Densities of states are of both spins, and are converged to about 5%, except beside narrow peaks and in dips. Those at the Fermi level are averaged over about 0.1 eV, so beside a steep edge they take in its tail.", "The rest of the states lies in shells that aren't named, such as most elements' outer s, or in no orbital, as between the atoms. Most metals' empty p shells aren't projected on, so their neighbours' counts and shares take in part of that weight.", "The remaining notes are on the crystal's structure and ground state.", "r²SCAN can give a metal moments that are too large, or that the real one lacks, and can choose the wrong order."], "caution": "The crystal's structure or ground state is in some doubt; see the notes after the results.", "structure": {"cell": {"a": 2.805, "c": 11.426}, "sites": [["Ti", "1a", 0, 0, 0], ["Ti", "2g", 0, 0, 0.34], ["Cu", "1d", 0.5, 0.5, 0.5], ["Zn", "2h", 0.5, 0.5, 0.1704]], "relaxed_in": "r²SCAN", "starting_structure": "a calculated one from the Alexandria database"}, "values": {"filled_shells": {"Ti 3d": {"electrons_per_atom": 3.1, "centre_eV": -1.45, "lower_mark_eV": -4.1, "upper_mark_eV": -0.3}, "Cu 3d": {"electrons_per_atom": 9.6, "centre_eV": -3.34, "lower_mark_eV": -4.0, "upper_mark_eV": -2.3}, "Zn 3d": {"electrons_per_atom": 9.9, "centre_eV": -7.18, "lower_mark_eV": -7.5, "upper_mark_eV": -6.9}}, "states_at_the_fermi_level_per_eV_per_atom": 0.56, "mean_states_per_eV_per_atom_in_ranges_from_the_fermi_level": {"−1.5 to 0 eV": 0.9, "−0.3 to 0 eV": 0.75, "0 to 0.3 eV": 0.52, "0 to 1.5 eV": 0.69}, "shares_at_the_fermi_level_percent": {"Ti 3d": 78, "Cu 3d": 4, "Zn 3d": 1, "the rest": 17}, "states_at_the_fermi_level_per_eV_per_atom_of_its_element": {"Ti 3d": 0.87, "Cu 3d": 0.13, "Zn 3d": 0.017}}, "ground_state": {"method": "r²SCAN", "program": "our DFT code", "energy_above_hull_meV_per_atom": 25, "magnetic_order": "antiferromagnetic", "kind_of_order_is_decided_in_this_method": false}, "notes_on_the_results": {"notes": ["Within 1.5 eV of the Fermi level the density of states, per eV and atom and averaged over about 0.1 eV, is highest (1.03) at −0.55 eV. It stays above half of that from −1.88 to +0.08 eV, which reaches beyond those 1.5 eV. Within 1.5 eV of the Fermi level it is lowest (0.51) at +0.15 eV.", "The remaining notes are on the crystal's structure and ground state.", "The magnetic order is undecided, since the lowest states are too close to rank with confidence."]}, "run_times": {"this_property": ["Our DFT code, r²SCAN single point with density of states (12 atoms, 507 k-points, 1,587-point k-mesh for the density of states, spin-polarised): 32 s on 16 vCPUs (AMD EPYC)."]}}